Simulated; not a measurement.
{"formula": "ScZr2Ge2", "space_group": "P4/mbm", "property": "magnetic ground state among collinear orders", "method": {"name": "r²SCAN", "program": "dft", "known_error": "On metals with no moment on V to Ni or in an f shell in our tests, it told rightly whether a magnet has a net moment or is an antiferromagnet in 4 of 7, gave moments to 7 of 18 that have no magnetic order, and made weak magnets' moments several times too large. Its competing phases and elements may have used any of our builds. Put on one zero, their energies agreed within 0.13 meV per atom in nine of ten, but about one magnetic run in fifty ended in another state."}, "notes": ["The moments are spins alone, and a site's is that within a sphere whose radius is about 0.4 of its atom's shortest bond.", "The polarisation is averaged over about 0.1 eV."], "caution": "Some of these results are doubtful; see the notes after them.", "values": {"magnetic_order": "ferromagnetic", "kind_of_order_is_decided_in_this_method": true, "net_moment_μB_per_formula_unit": 0.87, "magnetisation_T": 0.1, "site_moments_μB": {"Sc": 0.19, "Zr": 0.15}, "spin_polarisation_at_fermi_level_percent": 24, "list_of_orders": [{"order": "parallel spins", "energy_meV_per_magnetic_atom": 0}, {"order": "no moments", "energy_meV_per_magnetic_atom": 7.7}]}, "structure": {"cell": {"a": 7.183, "c": 3.795}, "sites": [["Sc", "2a", 0, 0, 0], ["Zr", "4h", 0.1664, 0.6664, 0.5], ["Ge", "4g", 0.3677, 0.8677, 0]], "relaxed_in": "r²SCAN", "starting_structure": "a calculated one from the Alexandria database"}, "ground_state": {"method": "r²SCAN", "program": "dft", "energy_above_hull_meV_per_atom": 40}, "notes_on_the_results": {"notes": ["By their coarse meshes of k-points, the list's energies can be several meV off.", "DFT often gives a metal weak moments that the real one lacks, so this one's may not be real.", "This is the lowest state found from nine collinear starts. The list's distances and energies, per Sc or Zr atom, are from rougher runs with fewer k-points, on the structure relaxed from parallel spins. With the two compared states relaxed and with the full k-points, the best other state lies 8.1 meV per Sc or Zr atom higher."]}}